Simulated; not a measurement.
{"formula": "PbHfO3", "space_group": "Pbam", "property": "relaxed structure and ground state", "method": {"name": "B3LYP", "program": "dft", "in_general": "The crystal is relaxed with density functional theory in a plane-wave PAW code, using B3LYP, a hybrid functional that was fitted to molecules, with a fifth of exact exchange, with spin. DFT starts from a learned potential's guess (PET-MAD or PET-OMat) where that lies near the starting structure, and from the starting structure too where the guess goes far. A few collinear magnetic orders are tried wherever a moment survives, and the relaxation keeps the starting symmetry unless such an order lowers it. All this is at 0 K, for perfectly ordered crystals, without zero-point energy, spin–orbit coupling, a Hubbard U or long-range dispersion forces. Here r²SCAN relaxes each crystal first and searches its magnetic orders. B3LYP then relaxes it again on a coarser k-mesh, and its energy is corrected to the usual mesh by the change that r²SCAN shows between the two. In HSE06, where we tested it, that leaves an error of about 2 meV per atom in an insulator, and up to 20 in a metal. Where both functionals give a crystal no moments and a gap of over 0.15 eV, and r²SCAN shows that the coarser mesh displaces its structure, that is corrected in the same way.", "caveats": ["Spin–orbit coupling, which is left out, may narrow this gap. In our tests on 186 insulators with lead, pooled over methods from PBE and r²SCAN to hybrids and G₀W₀, it took 0.3 eV off the gap in the median, and up to 1.4."]}, "structure": {"cell": {"a": 5.951, "b": 11.834, "c": 8.274}, "sites": [["Pb", "4g", 0.1978, 0.1331, 0], ["Pb", "4h", 0.1912, 0.1269, 0.5], ["Hf", "8i", 0.2394, 0.3773, 0.2504], ["O", "4e", 0, 0, 0.2907], ["O", "4f", 0, 0.5, 0.2669], ["O", "4g", 0.2062, 0.8984, 0], ["O", "4h", 0.2276, 0.8477, 0.5], ["O", "8i", 0.0285, 0.2402, 0.224]], "relaxed_in": "B3LYP", "starting_structure": "a measured one from the Crystallography Open Database", "before_relaxation": {"space_group": "Pbam", "cell": {"a": 5.84, "b": 11.706, "c": 8.175}, "sites": [["Pb", "4g", 0.2072, 0.1298, 0], ["Pb", "4h", 0.2114, 0.1232, 0.5], ["Hf", "8i", 0.2421, 0.3745, 0.2545], ["O", "4e", 0, 0, 0.2932], ["O", "4f", 0, 0.5, 0.265], ["O", "4g", 0.1996, 0.9017, 0], ["O", "4h", 0.2329, 0.8439, 0.5], ["O", "8i", 0.028, 0.241, 0.219]]}}, "values": {"volume_Å3_per_atom": 14.57, "density_g_per_cm3": 9.89, "formation_energy_eV_per_atom": -2.739, "band_gap_eV": 4.41, "least_direct_gap_eV": 4.41, "magnetic_order": "none"}, "measured": ["Measured at an unlisted temperature: a = 5.840 Å, b = 11.706 Å and c = 8.175 Å (Philosophical Magazine, Part A 79, 847, 1999; COD 1521291). The relaxed volume is 4.3% larger. In the measured cell, the relaxed fractional coordinates put every atom within 0.13 Å of its measured place."], "notes_on_the_results": {"notes": ["Relaxed PbHfO₃: space group Pbam, 40 atoms in the primitive cell, 14.57 Å³ per atom, 9.89 g/cm³", "Neighbours: Pb1 has 4 O (1 at 2.43, 2 at 2.46 and 1 at 2.78 Å) [PbO₄, all to one side, with angles of 71, 82, 98 and 121°; 4 more O at 3.09 to 3.11 Å]. Pb2 has 6 O at 2.51 to 2.82 Å [2 more O at 3.06 Å]. Hf has 6 O at 2.04 to 2.22 Å [HfO₆ octahedron, angles 82 to 98°]. O1 and O4 have 2 Hf at 2.10 to 2.15 Å (158 to 162° apart) and 2 Pb at 2.51 to 2.66 Å. O2 has 2 Hf at 2.04 Å (172° apart). O3 and O5 have 2 Hf at 2.06 to 2.22 Å and 2 Pb (1 at 2.43 to 2.46 and 1 at 2.78 to 2.82 Å). The shortest Pb–Hf distance is 3.39 Å and Pb–Pb 3.77 Å.", "Formation energy: −2.739 eV per atom, from fcc Pb (space group Fm-3m), hcp Hf (space group P6_3/mmc) and O₂ molecules.", "Magnetism: no moments.", "r²SCAN had relaxed the crystal to 14.10 Å³ per atom.", "Band gap (B3LYP): 4.41 eV, direct, at Γ. Spin–orbit coupling, which is left out, may narrow this gap. In our tests on 186 insulators with lead, pooled over methods from PBE and r²SCAN to hybrids and G₀W₀, it took 0.3 eV off the gap in the median, and up to 1.4. On this structure r²SCAN's gap is 3.33 eV, and direct."]}, "run_times": {"this_calculation": ["The learned potential PET-MAD, first guess at the structure, which DFT may not use (40 atoms): 22 s on 4 vCPUs (AMD EPYC).", "r²SCAN single point, 2 runs (40 atoms): 16 s (8 k-points) and 2.0 min (16 k-points, spin-polarised) on 4 vCPUs (AMD EPYC).", "r²SCAN single point, 2 runs (40 atoms, 80 k-points): 38 to 41 s each on 16 vCPUs (Intel Xeon).", "r²SCAN relaxation (40 atoms, 16 k-points, 7 steps): 2.0 min on 16 vCPUs (Intel Xeon).", "B3LYP relaxation (40 atoms, 8 k-points, 8 steps): 29 min on 16 vCPUs (Intel Xeon).", "r²SCAN single point with band energies (40 atoms, 16 k-points, bands at 42 k-points): 35 s on 16 vCPUs (AMD EPYC).", "r²SCAN single point with band energies (40 atoms, 16 k-points, bands at 4 k-points): 40 s on 4 vCPUs (AMD EPYC).", "B3LYP single point with band energies (40 atoms, 18 k-points, bands at 1 k-point): 4.6 min on 32 vCPUs (Intel Xeon).", "Together these used 11 vCPU-hours."]}}